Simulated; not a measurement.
{"formula": "TaRu3", "space_group": "P6_3/mmc", "property": "electric field gradients and quadrupole couplings", "method": {"name": "r²SCAN", "program": "dft", "known_error": "In our tests on 74 crystals, 83 quadrupole couplings of various elements lay typically 10% from the measured ones, and within 25% four times in five, though small ones can be far off."}, "notes": ["The gradients are for atoms at rest. Vzz is the tensor's principal value of largest size. A coupling is the size of eQVzz/h, for the isotope's tabulated quadrupole moment Q (Stone, IAEA, INDC(NDS)-0833, 2021).", "Spin–orbit coupling is left out, which can move the gradients at and beside Ta. In our tests it moved some heavy elements' by next to nothing, and Bi's in Bi₂Se₃ by over half."], "caution": "Some of these results are doubtful; see the notes after them.", "values": {"sites": {"Ta": {"Vzz_1e21_V_per_m2": -6.69, "asymmetry": 0.0, "isotope": "181Ta", "quadrupole_coupling_size_MHz": 513, "highest_NQR_line_MHz": 110}, "Ru": {"Vzz_1e21_V_per_m2": 2.32, "asymmetry": 0.46, "Vzz_axis": "along c", "isotope": "101Ru", "quadrupole_coupling_size_MHz": 25.8, "highest_NQR_line_MHz": 7.46}}}, "structure": {"cell": {"a": 5.554, "c": 4.35}, "sites": [["Ta", "2c", "1/3", "2/3", 0.25], ["Ru", "6h", 0.8336, 0.6672, 0.25]], "relaxed_in": "r²SCAN", "starting_structure": "a calculated one from the Materials Project"}, "ground_state": {"method": "r²SCAN", "program": "dft", "energy_above_hull_meV_per_atom": 76, "magnetic_order": "none"}, "notes_on_the_results": {"notes": ["By Löwdin's projections, Ru's d orbitals hold 7.29 electrons, and dxy + dx²−y² − (dxz + dyz)/2 − dz² is +0.01, with z along the axis of Vzz. These counts move charge from anions to cations, so they compare only between sites with like neighbours, and to about 0.03 electron. A positive imbalance makes Vzz more positive, but uneven p orbitals, which aren't counted, often outweigh it.", "At Ta, a coarser mesh of k-points may change the gradient by up to a quarter, or by 0.04 × 10²¹ V/m² where it is small.", "The remaining notes are on the crystal's structure and ground state.", "Another structure of this formula, one from the Materials Project in space group Pm-3m, lies 11 meV per atom below the crystal."]}, "run_times": {"this_property": ["r²SCAN single point with electric field gradients (8 atoms, 4,275 k-points): 12 s on 16 vCPUs (AMD EPYC).", "r²SCAN single point with electric field gradients (8 atoms, 2,160 k-points): 14 s on 4 vCPUs (AMD EPYC).", "r²SCAN single point (8 atoms, 972 k-points): 10 s on 4 vCPUs (AMD EPYC).", "Together these used 4.8 vCPU-minutes."]}}